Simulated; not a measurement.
{"formula": "NaCa2Si3O8(OH)", "space_group": "P-1", "property": "point defect", "of": {"defect": "Al on Si's site", "site": ["Si", "2i", 0.1536, 0.5466, 0.784]}, "method": {"name": "r²SCAN supercell at one k-point, searched from several starting structures in PBEsol, corrected for its size, and set against HSE06's band edges", "program": "VASP 6.6.1, with our DFT code for the band edges and the permittivity, and pydefect 0.10.1 for the correction", "known_error": "Twenty-four acceptors' levels were 0.26 eV from measured ones on average, and mostly too deep; formation energies were 0.5 eV off for Schottky and Frenkel pairs, nearly all in halides, and a like calculation of neutral oxygen vacancies was 0.8 eV off."}, "notes": ["The remaining notes are on the crystal's structure and ground state.", "The gap in r²SCAN is typically 20 to 30% too narrow, by our tests."], "caution": "Some of these results are doubtful; see the notes after them.", "structure": {"cell": {"a": 7.027, "b": 7.033, "c": 7.971, "alpha": 102.44, "beta": 95.27, "gamma": 90.71}, "sites": [["Na", "2i", 0.1579, 0.2444, 0.4459], ["Ca", "2i", 0.3572, 0.9049, 0.1441], ["Ca", "2i", 0.3588, 0.4159, 0.1528], ["H", "2i", 0.032, 0.1354, 0.1639], ["Si", "2i", 0.1536, 0.5466, 0.784], ["Si", "2i", 0.1637, 0.0989, 0.7797], ["Si", "2i", 0.3552, 0.7645, 0.5486], ["O", "2i", 0.0405, 0.9946, 0.1858], ["O", "2i", 0.0431, 0.3464, 0.1808], ["O", "2i", 0.1137, 0.3085, 0.7346], ["O", "2i", 0.2256, 0.5895, 0.6022], ["O", "2i", 0.2263, 0.9644, 0.5986], ["O", "2i", 0.3224, 0.6038, 0.9388], ["O", "2i", 0.3267, 0.1125, 0.936], ["O", "2i", 0.3746, 0.7132, 0.3458], ["O", "2i", 0.4461, 0.2028, 0.3296]], "relaxed_in": "r²SCAN", "starting_structure": "a measured one from the Crystallography Open Database"}, "values": {"host_band_gap_eV": 6.76, "stable_charges": [0, -1], "transition_levels": [{"charges": "0/-1", "above_valence_band_eV": 1.09, "below_conduction_band_eV": 5.67}], "formation_energy_with_fermi_level_at_valence_band_top_eV": {"+2": 2.75, "+1": 2.17, "0": 2.16, "-1": 3.25}, "formation_energy_with_fermi_level_in_mid_gap_eV": -0.13, "growth_for_these_energies": {"favours_the_defect": "most", "chemical_potentials_from_elements_at_0_K_eV": {"Al": -6.77, "Si": -7.26}, "in_equilibrium_with": ["O₂ gas at 1000 K and 1 bar", "solid Ca₃Al₂Si₃O₁₂ from the Materials Project", "solid NaAlSiO₄ from the Materials Project", "solid CaAlSiO₄(OH) from the Materials Project", "solid NaCaSiO₃(OH) from the Materials Project"]}, "unpaired_electrons": {"0": 1, "-1": 0}, "capture_of_a_carrier": {"charge_before": 0, "captures": "electron", "zero_phonon_line_eV": 5.67, "relaxation_energy_eV": 2.68, "mean_phonon_energy_meV": 56, "huang_rhys_factor": 47.6, "classical_barrier_to_nonradiative_capture_eV": 0.83, "emission_peak_if_radiative_eV": 2.99, "emission_width_at_300_K_eV": 1.03}}, "ground_state": {"method": "r²SCAN", "program": "our DFT code", "energy_above_hull_meV_per_atom": 0, "magnetic_order": "none"}, "notes_on_the_results": {"notes": ["Charges from +3 to −1 were calculated, in a supercell of 96 atoms whose images lie 10.0 Å apart. There, at one mean-value k-point, away from Γ, VASP relaxed 17 defect structures with PBEsol, and then, with r²SCAN, the best at each charge that the defect held. A relaxation stops, often at its first step in the second functional, once it is predicted to gain under 4 meV more in the first or 8 meV in the second, and that gain is counted. One that runs out of steps may have up to 50 meV left. The size correction (after Kumagai and Oba) uses a static permittivity of 5.9 to 8.0 by axis. Of three sites it is on the one that is lowest at a charge of −1, by 0.06 and 0.48 eV in PBEsol. Its other charges were started only there, and on another site its levels may differ.", "Aligned by the mean electrostatic potential, HSE06's valence-band top lies 0.81 eV below r²SCAN's, and its conduction-band bottom 0.28 eV above r²SCAN's, whose gap is 5.66 eV with the supercell's settings. Unless it is said below, a deep level stays put while those edges move, so its depth changes by that edge's shift.", "No positive state was found to be stable in the gap (though the crossing (+1/0) lies only 0.01 eV inside the valence band).", "At a charge of −1, it has 4 O at 1.72 to 1.77 Å, where Si had 4 O at 1.60 to 1.66 Å. At a charge of 0, with one unpaired electron and 84% of the atoms' spin on one O, it has 4 O at 1.70 to 1.79 Å, where Si had 4 O at 1.60 to 1.66 Å, and one H atom has moved 1.1 Å away from the defect's site.", "At a charge of +1 it or the atoms near it can rearrange, but the best such structure that was found misses being stable by 0.01 eV where it comes nearest: it has 4 O at 1.67 to 1.85 Å, where Si had 4 O at 1.60 to 1.66 Å, and lies 0.3 Å off the site, and one O atom has moved 1.5 Å off its site, and two O have formed a bond of 1.54 Å.", "At a charge of 0 the defect can capture an electron from the conduction-band bottom, which frees 5.67 eV. The atoms then move, by 3.0 amu^½ Å in mass-weighted distance, and give 2.68 eV to phonons, so the emission peaks at 2.99 eV. Of that relaxation, 0.48 eV is the correction for the cell's size, mostly for the ions' polarisation beyond it. The motion and its forces are only those within the cell. By the forces that set off that motion, the phonons' mean energy is 56 meV, and so the Huang–Rhys factor is 48. That makes the band 0.92 eV wide at half its height in the cold, and 1.03 eV at 300 K. The two states' parabolas cross 0.83 eV up, which is the classical barrier to capture without light. Any error in HSE06's gap passes into these energies. Stiff modes rule the phonons' mean energy, so the Huang–Rhys factor is a lower bound. In our tests in GaN, this method's emission peaks were 0.15 to 0.9 eV too low.", "H₂ and O₂ are taken as no richer than at 1000 K and 1 bar, and all else is at 0 K. With the Fermi level less than 3.51 eV below the conduction-band bottom its energy is below zero, so it would form until it had pushed the Fermi level back.", "At a charge of +2, where it isn't stable, the last carriers may be the band's own, which only so small a cell holds near the defect. Only the nearest neighbours are listed, so longer bonds may be left out. HSE06 often makes so wide a gap too narrow, by a few tenths of an eV or, in the widest, by over 2 eV, so levels may lie further from one edge or both than is given, and one just inside the true gap may be missed. The edges' error also passes into the formation energies of charged states, and of those with a shallow or localised carrier."]}, "run_times": {"this_property": ["Our DFT code, r²SCAN single point (32 atoms, 24 k-points): 13 s on 4 vCPUs (Intel Xeon 6975P-C).", "Our DFT code, HSE06 single point with band energies (32 atoms, 18 k-points, bands at 3 k-points): 2.7 min on 16 vCPUs (AMD EPYC).", "Our DFT code, r²SCAN single point with band energies (32 atoms, 48 k-points, bands at 4 k-points): 10 s on 16 vCPUs (AMD EPYC).", "Our DFT code, r²SCAN DFPT Γ-point phonons, permittivity and Born charges with their ground state (32 atoms, 24 k-points, further k-points of its own for the field's response): 69 s on 16 vCPUs (AMD EPYC).", "pydefect, finite-size charge corrections, 19 runs: 2 to 3 s each on 4 vCPUs (AMD EPYC), summing to 49 s.", "Its runs, timed or not, include those on the perfect crystal, and any on an element, but not those behind its hull of competing phases."]}}